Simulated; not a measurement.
{"material": "amorphous Ge₆Se₆₀Te₃₄", "nominal_atomic_percent": {"Ge": 6.0, "Se": 60.0, "Te": 34.0}, "how_its_cells_were_made": "A learned potential (a NEP) cooled 6 melts of about 100 atoms (starting temperature 1200 K) at 0.7 K/ps, under 0.3 GPa, and another, PET-MAD, annealed them. VASP, in r²SCAN+rVV10 without spin, then relaxed each glass's atoms and volume at 0 K. The melts were cooled under a load, which was chosen to bring six trial glasses near their measured densities. So fast a quench leaves more disorder than a real glass has, and the composition may really crystallise or unmix.", "cell": "Number 2 of 6. One cell's values scatter about the glass's.", "atoms_in_the_cell": {"Ge": 6, "Se": 60, "Te": 34}, "structure": {"method": "A learned potential's quench, last relaxed in r²SCAN+rVV10 by our DFT code.", "cubic_cell_side_angstrom": 14.818, "positions_angstrom": {"Ge": [[12.93, 12.74, 3.91], [9.1, 5.08, 3.57], [11.86, 5.29, 5.95], [14.38, 4.67, 4.17], [4.87, 13.87, 4.72], [1.58, 3.46, 1.41]], "Se": [[10.48, 10.57, 11.59], [8.5, 13.32, 7.14], [14.14, 3.54, 2.06], [0.2, 12.07, 4.83], [11.06, 2.5, 10.18], [7.12, 0.39, 13.81], [14.6, 5.9, 11.63], [12.87, 6.54, 4.21], [9.48, 5.15, 5.94], [10.76, 6.08, 0.55], [3.56, 3.81, 7.86], [3.66, 10.24, 8.68], [8.23, 12.26, 3.77], [3.27, 11.17, 6.55], [10.41, 0.08, 3.8], [5.02, 13.48, 2.3], [12.85, 0.28, 3.63], [8.37, 8.48, 4.86], [14.53, 5.25, 13.85], [14.5, 6.5, 8.03], [7.07, 12.22, 10.4], [12.15, 6.33, 8.07], [11.64, 2.65, 14.4], [4.46, 12.78, 11.89], [9.65, 7.11, 2.47], [0.41, 12.38, 13.08], [11.71, 11.97, 2.03], [2.94, 0.06, 5.63], [4.26, 5.25, 14.7], [5.52, 7.0, 0.85], [13.21, 3.33, 5.75], [7.68, 10.05, 13.75], [1.84, 5.07, 4.58], [14.19, 9.49, 11.52], [10.04, 7.68, 13.84], [3.99, 0.23, 11.44], [5.75, 2.25, 14.34], [11.85, 0.55, 9.21], [0.12, 8.43, 6.77], [5.45, 11.9, 5.96], [9.25, 1.75, 11.58], [2.93, 1.61, 2.07], [6.83, 4.52, 3.14], [8.18, 12.21, 14.3], [13.56, 9.15, 2.27], [9.27, 5.17, 9.6], [11.72, 12.63, 5.99], [10.48, 3.38, 2.74], [1.49, 3.5, 13.82], [8.56, 7.28, 10.41], [4.93, 7.14, 9.4], [3.86, 10.8, 0.54], [0.3, 0.92, 7.41], [9.94, 2.11, 4.8], [6.64, 0.6, 4.44], [10.95, 0.41, 0.09], [2.87, 5.3, 2.21], [12.4, 10.13, 8.77], [1.11, 7.85, 11.51], [14.68, 10.29, 8.21]], "Te": [[0.4, 14.58, 14.36], [1.47, 14.04, 8.94], [0.09, 10.66, 0.44], [3.64, 8.45, 14.64], [13.17, 13.96, 10.95], [14.72, 2.84, 9.07], [6.22, 11.26, 2.31], [4.43, 6.12, 11.69], [6.48, 1.89, 6.63], [2.09, 11.46, 3.12], [8.85, 0.93, 7.7], [5.85, 8.33, 4.43], [11.42, 10.15, 6.31], [5.99, 3.64, 11.37], [7.78, 6.85, 12.8], [0.82, 7.76, 1.73], [6.98, 4.28, 8.89], [3.15, 6.34, 7.74], [8.81, 9.9, 7.31], [3.49, 0.92, 14.0], [9.51, 11.99, 9.41], [1.38, 14.75, 3.21], [2.45, 3.17, 10.06], [10.45, 12.67, 12.93], [8.66, 0.41, 1.11], [9.88, 10.43, 3.18], [9.57, 3.6, 13.29], [2.58, 11.43, 10.75], [4.04, 14.79, 8.18], [5.64, 5.65, 5.1], [13.15, 9.09, 13.79], [6.59, 9.96, 11.33], [14.71, 1.25, 11.97], [2.27, 8.78, 3.9]]}}, "density": {"method": "The volume that VASP's r²SCAN+rVV10 gave after the learned potential's quench.", "known_error": "It was about 4% under the measured density in 32 chalcogenide glasses and films.", "g_per_cm3": 4.86}, "thermal_conductivity": {"method": "Calculated by the harmonic theory of Allen and Feldman, in r²SCAN+rVV10 without spin, by our plane-wave PAW DFT code. That relaxed the cell's atoms again at its volume, to 0.003 eV/Å, and found its force constants by perturbation theory, at 300 eV and Γ. They were interpolated to 4×4×4 wavevectors. The long-ranged forces of the Born charges are left out in this cell, where the filled and empty levels at that k-point, which may be a defect's, lie within 0.5 eV, and the levels there are smeared by 0.05 eV. A mode's diffusivity sums its couplings to the others by the heat flux, and we gave that sum's delta function a Gaussian's standard deviation of 0.3 meV, which is four spacings of the lower half of the modes. The modes have Bose–Einstein statistics, and the structure is frozen at every temperature. Anharmonicity, the long free paths of sound waves, any electrons' heat and a film's interfaces are left out.", "known_error": "It usually reads low, and it failed its check on changes. For about 35 chalcogenide glasses and films at room temperature, it gave a median of about 0.75 of the measured value, and 0.6 to 1.15 for eight in ten. Most bulk selenides read about 0.7, as did Ge₂Sb₂Te₅, the best-measured film, while one laboratory's films and two Te-rich glasses mostly read high. It followed the changes among bulk Ge–Ga–Se glasses, but among like tellurides it did worse than assuming none. Other temperatures are unchecked, and many such glasses soften or crystallise below 600 K.", "at_300_k_w_per_m_k": 0.128, "along_x_y_and_z_at_300_k_w_per_m_k": [0.123, 0.129, 0.133], "by_temperature_w_per_m_k": {"100 K": 0.121, "150 K": 0.125, "200 K": 0.127, "250 K": 0.128, "300 K": 0.128, "400 K": 0.128, "500 K": 0.129, "600 K": 0.129}}, "run_times": ["r²SCAN+rVV10 relaxation, perturbation theory and Allen–Feldman sums in our DFT code (100 atoms): 2,902 s on 16 vCPUs (AMD EPYC)."]}